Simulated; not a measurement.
{"material": "amorphous Ta₈₈Lu₁₂ oxide", "family": "amorphous high-κ oxides", "design": {"base": "Ta", "second": "Lu", "second_percent": 12, "third": null, "third_percent": 0, "fourth": null, "fourth_percent": 0, "nitrogen": 0}, "nominal_atomic_percent": {"Lu": 3.55, "O": 70.41, "Ta": 26.04}, "method": "One cell of this glass, which learned potentials quenched from the melt and DFT then relaxed. One cell's values scatter about the glass's. Springs kept the hot anions from pairing. So fast a quench leaves more disorder than a real glass has, and the composition may really crystallise or unmix. VASP then calculated the cells in r²SCAN+rVV10 at one k-point, without spin. A cell counts as relaxed if no force is over 0.15 eV/Å. A learned potential proposes how the ions follow a strain or a field, and directions in which it slides are pinned. That can leave one cell's modulus a fifth too high. The moduli are Voigt's averages, an upper bound. Neighbours are counted within 1.32 times the cation's usual distance to its three nearest anions, and their means are over the cations. The mean bond length averages each kind of bond's median. The formation energy is from the elements' crystals and molecules, whose runs had their own cutoff and k-meshes, with no correction. The electrons' responses are plain r²SCAN's. The spectrum is of independent electrons on a finer mesh, with the empty bands raised by HSE06's shift. Tauc's line is fitted where α is 30,000 to 200,000 per cm, and no gap is given where it ends well below the cells' lowest transitions. The index is at 633 nm, from ε∞ in a finite field, with that spectrum's dispersion.", "check_against_measurements": {"summary": "Against measurements on dense films and bulk glasses of oxides and oxynitrides, this method's mean error, and its root-mean-square error in a change, were: density 1% low and 5% (45 cases); Young's modulus 18% low and 21% (29 cases); index 1% high and 3% (34 cases); dielectric constant κ 3% low and 37% (76 cases); Tauc gap 13% low and 23% (31 cases, and 1 with no value). Over amorphous materials of all sorts, they were 1% high and 2% for 50 bond lengths, and 1% high and 13% for 53 coordination numbers. No formation energy or thermal conductivity was compared.", "properties": {"density": {"bar": "met", "least_change_taken_as_resolved": "12%"}, "Young's modulus": {"bar": "missed, with an error in a change of 21% (23% among films), against a bar of 11% and 64% for predicting no change", "least_change_taken_as_resolved": "26%"}, "refractive index": {"bar": "missed, with an error in a change of 4.1% among films, against a bar of 3.5% and 19% for predicting no change", "least_change_taken_as_resolved": "7%"}, "dielectric constant κ": {"bar": "missed, with an error in a change of 37% (45% among films), against a bar of 15% and 90% for predicting no change", "least_change_taken_as_resolved": "57%"}, "Tauc gap": {"bar": "missed, with an error in a change of 23%, against a bar of 9% and 39% for predicting no change", "least_change_taken_as_resolved": "26%"}, "mean bond length": {"bar": "missed, with an error in a change of 2.7% among films, against a bar of 2% and 22% for predicting no change", "least_change_taken_as_resolved": "4%"}, "mean coordination number": {"bar": "missed, with an error in a change of 13% (15% among films), against a bar of 10% and 69% for predicting no change", "least_change_taken_as_resolved": "17%"}}}, "atoms_in_the_cell": {"Lu": 4, "O": 71, "Ta": 26}, "density_g_per_cm3": 7.984, "youngs_modulus_gpa": 93.967, "mean_coordination": 6.0, "mean_bond_length_angstrom": 2.029, "formation_energy_ev_per_atom": -3.101, "static_dielectric_constant": 19.417, "refractive_index": 2.114, "tauc_gap_ev": 4.603, "bulk_modulus_gpa": 70.73, "shear_modulus_gpa": 36.746, "electronic_dielectric_constant": 4.286, "hse06_gap_between_levels_at_gamma_ev": 4.692, "failures": [], "structure_from_the_learned_potential": {"cubic_cell_side_angstrom": 11.266, "positions_angstrom": {"Lu": [[10.556, 5.705, 1.113], [0.198, 2.963, 8.699], [4.164, 2.054, 7.151], [0.842, 8.957, 10.721]], "O": [[8.873, 3.436, 4.165], [3.773, 4.197, 7.236], [9.333, 3.894, 1.383], [3.446, 11.157, 7.99], [0.557, 2.184, 10.693], [0.913, 4.551, 7.122], [3.151, 1.155, 10.879], [0.339, 7.701, 1.21], [4.907, 1.791, 1.435], [10.977, 0.931, 8.089], [2.528, 6.897, 2.747], [1.546, 1.205, 2.003], [6.601, 3.099, 3.107], [5.351, 2.314, 8.848], [7.085, 4.984, 4.949], [7.811, 1.149, 5.067], [6.819, 5.489, 1.689], [4.927, 6.699, 5.396], [8.156, 0.803, 8.526], [11.232, 7.626, 6.003], [1.148, 3.318, 3.403], [6.613, 7.588, 3.683], [9.558, 9.432, 7.783], [1.331, 10.808, 9.753], [2.277, 8.477, 4.744], [2.085, 1.968, 7.904], [6.941, 2.26, 10.815], [4.651, 8.691, 7.411], [6.502, 7.107, 9.961], [7.078, 6.639, 7.372], [9.556, 6.584, 8.132], [8.62, 8.33, 1.377], [5.715, 8.112, 0.973], [1.506, 4.893, 1.028], [0.721, 7.546, 9.151], [2.602, 6.977, 6.994], [11.143, 10.645, 0.746], [7.192, 4.552, 9.252], [2.292, 9.397, 1.084], [10.56, 1.072, 3.783], [9.859, 9.19, 10.264], [0.541, 2.408, 5.56], [2.21, 5.092, 4.894], [1.669, 4.566, 9.518], [5.677, 0.083, 6.905], [10.209, 5.227, 5.537], [10.172, 10.187, 5.296], [6.911, 9.563, 8.717], [5.562, 0.527, 3.614], [0.178, 5.584, 3.346], [5.405, 2.613, 5.31], [8.196, 10.926, 10.982], [4.098, 8.964, 9.909], [1.252, 10.389, 3.512], [0.963, 9.519, 7.254], [7.549, 3.067, 7.1], [9.125, 6.12, 10.762], [3.171, 1.668, 4.177], [11.113, 8.336, 3.663], [8.985, 6.139, 2.86], [4.115, 3.604, 10.922], [1.454, 0.087, 5.741], [7.595, 9.936, 4.775], [8.771, 10.817, 2.438], [3.803, 6.363, 0.597], [5.385, 11.252, 10.121], [8.629, 7.442, 5.216], [3.664, 6.112, 9.442], [4.734, 9.477, 4.93], [9.423, 3.162, 9.272], [3.817, 4.013, 2.788]], "Ta": [[2.242, 4.997, 2.965], [1.546, 8.515, 2.508], [0.708, 9.57, 5.278], [7.691, 2.646, 9.09], [8.115, 4.282, 2.638], [6.893, 6.685, 5.562], [4.97, 10.244, 8.552], [4.811, 7.45, 10.651], [10.765, 7.969, 7.826], [10.186, 6.774, 4.42], [4.794, 2.284, 3.199], [2.92, 4.936, 10.939], [8.015, 6.162, 9.269], [3.789, 8.03, 5.894], [5.045, 1.769, 10.71], [9.104, 0.003, 4.217], [1.289, 1.282, 3.927], [2.54, 5.324, 7.857], [7.278, 3.009, 5.305], [9.358, 9.997, 0.793], [8.508, 10.346, 9.098], [1.419, 0.791, 0.163], [7.101, 7.315, 1.974], [0.517, 4.197, 5.158], [6.018, 10.798, 5.099], [1.354, 0.194, 7.86]]}}, "structure_relaxed_by_dft": {"cubic_cell_side_angstrom": 11.08, "positions_angstrom": {"Lu": [[10.319, 5.821, 1.226], [10.699, 2.838, 8.674], [3.89, 2.01, 6.76], [1.852, 8.569, 10.608]], "O": [[8.992, 3.277, 4.187], [3.402, 4.043, 7.032], [9.412, 3.812, 1.297], [3.392, 0.02, 7.798], [0.044, 2.012, 10.634], [0.46, 4.36, 7.101], [2.825, 1.695, 10.557], [0.525, 7.791, 1.274], [4.617, 1.795, 1.459], [10.573, 0.547, 8.186], [2.553, 6.781, 2.951], [1.713, 1.312, 2.067], [6.638, 2.671, 3.023], [5.221, 2.316, 8.599], [6.972, 4.696, 4.507], [7.666, 0.939, 4.874], [6.745, 4.961, 1.561], [4.811, 6.357, 5.391], [8.517, 1.628, 8.878], [10.894, 7.631, 6.103], [0.939, 3.262, 3.436], [6.428, 7.132, 3.29], [9.436, 9.286, 7.894], [1.594, 10.636, 9.769], [2.289, 8.492, 4.79], [1.715, 1.999, 7.873], [6.647, 2.378, 10.74], [4.712, 8.591, 7.289], [6.52, 7.362, 9.111], [7.185, 6.034, 6.984], [9.583, 6.519, 8.222], [8.865, 7.866, 1.436], [5.769, 7.359, 0.505], [1.454, 4.905, 1.166], [1.225, 7.009, 9.0], [2.501, 6.818, 6.801], [0.391, 10.334, 0.884], [6.408, 4.75, 9.326], [2.784, 9.268, 1.416], [10.369, 1.073, 3.483], [10.659, 8.566, 10.071], [0.198, 2.24, 5.561], [1.81, 4.944, 5.048], [1.5, 4.354, 9.421], [5.445, 0.072, 6.512], [9.732, 5.274, 5.574], [9.935, 10.137, 5.249], [6.938, 10.378, 8.381], [5.086, 0.397, 3.497], [0.041, 5.601, 3.38], [5.352, 2.616, 5.172], [8.792, 10.302, 10.55], [4.047, 8.818, 9.622], [1.26, 10.325, 3.599], [1.052, 9.298, 7.358], [7.362, 2.971, 6.961], [8.483, 6.144, 10.822], [3.05, 1.784, 4.468], [10.975, 8.292, 3.72], [8.758, 5.849, 2.854], [4.143, 3.876, 10.952], [1.372, 0.1, 5.848], [7.437, 9.707, 4.025], [9.07, 10.381, 2.075], [3.211, 6.78, 0.126], [4.981, 0.083, 10.058], [8.285, 7.525, 5.014], [3.701, 5.79, 9.038], [4.848, 8.989, 4.685], [8.799, 4.113, 8.922], [3.706, 3.997, 2.968]], "Ta": [[2.075, 4.954, 3.121], [1.725, 8.531, 2.678], [0.629, 9.407, 5.392], [7.078, 2.993, 8.99], [8.096, 3.981, 2.531], [6.739, 6.367, 5.244], [4.999, 10.249, 8.358], [4.837, 7.154, 9.911], [10.808, 7.895, 8.2], [9.936, 6.832, 4.543], [4.637, 2.301, 3.269], [2.722, 4.986, 10.742], [7.933, 5.931, 9.031], [3.787, 7.816, 5.86], [4.751, 1.895, 10.642], [8.981, 10.942, 3.863], [1.176, 1.271, 3.975], [2.153, 5.166, 7.661], [7.279, 2.823, 5.16], [9.889, 9.308, 0.696], [8.738, 10.795, 8.769], [1.304, 0.914, 0.263], [7.156, 6.804, 1.656], [0.066, 4.026, 5.109], [5.917, 10.488, 4.772], [1.367, 0.192, 7.934]]}}, "run_times": ["melt and quench on the learned potential PET-MAD-S 1.6 (with VASP's single points, to correct its pressure), 6 runs (101 to 102 atoms): 4,783 to 6,497 s each on 4 vCPUs (AMD EPYC, Intel Xeon).", "r²SCAN+rVV10 relaxation in VASP, 6 runs (101 to 102 atoms): 1,068 to 8,475 s each on 16 vCPUs (AMD EPYC, Intel Xeon).", "r²SCAN response to a field in VASP, 4 runs (101 to 102 atoms): 1,505 to 3,880 s each on 16 vCPUs (AMD EPYC).", "r²SCAN+rVV10 force constants in VASP, 4 runs (101 to 102 atoms): 693 to 1,102 s each on 16 vCPUs (AMD EPYC).", "r²SCAN+rVV10 elastic constants in VASP, 6 runs (101 to 102 atoms): 635 to 1,886 s each on 16 vCPUs (AMD EPYC).", "HSE06 levels in VASP, 4 runs (101 to 102 atoms): 362 to 549 s each on 16 vCPUs (AMD EPYC, Intel Xeon).", "r²SCAN optical spectrum in VASP, 4 runs (101 to 102 atoms): 577 to 1,068 s each on 16 vCPUs (AMD EPYC).", "r²SCAN response to a field in VASP (again, by damped steps, as the Born charges had missed their sum rule) (101 atoms): 3,949 s on 16 vCPUs (AMD EPYC)."]}